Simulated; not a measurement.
{"formula": "La2Cu3Ga4Ge", "space_group": "P-4m2", "property": "electric field gradients and quadrupole couplings", "method": {"name": "r²SCAN", "program": "dft", "known_error": "In our tests on 74 crystals, 83 quadrupole couplings of various elements lay typically 10% from the measured ones, and within 25% four times in five, though small ones can be far off."}, "notes": ["The gradients are for atoms at rest. Vzz is the tensor's principal value of largest size. A coupling is the size of eQVzz/h, for the isotope's tabulated quadrupole moment Q (Stone, IAEA, INDC(NDS)-0833, 2021). A site's number counts its element's sites in the structure's order."], "caution": "Some of these results are doubtful; see the notes after them.", "values": {"sites": {"La": {"Vzz_1e21_V_per_m2": -6.53, "asymmetry": 0.86, "isotope": "139La", "quadrupole_coupling_size_MHz": 32.5, "highest_NQR_line_MHz": 6.41}, "Cu1": {"Vzz_1e21_V_per_m2": -4.09, "asymmetry": 0.0, "Vzz_axis": "along c", "isotope": "63Cu", "quadrupole_coupling_size_MHz": 21.8, "highest_NQR_line_MHz": 10.9}, "Cu2": {"Vzz_1e21_V_per_m2": -0.25, "asymmetry": 0.76, "Vzz_axis": "at right angles to c", "isotope": "63Cu", "quadrupole_coupling_size_MHz": 1.3, "highest_NQR_line_MHz": 0.712}, "Ga1": {"Vzz_1e21_V_per_m2": -6.44, "asymmetry": 0.0, "isotope": "69Ga", "quadrupole_coupling_size_MHz": 26.6, "highest_NQR_line_MHz": 13.3}, "Ga2": {"Vzz_1e21_V_per_m2": -5.8, "asymmetry": 0.0, "isotope": "69Ga", "quadrupole_coupling_size_MHz": 24.0, "highest_NQR_line_MHz": 12.0}, "Ga3": {"Vzz_1e21_V_per_m2": 4.85, "asymmetry": 0.5, "isotope": "69Ga", "quadrupole_coupling_size_MHz": 20.0, "highest_NQR_line_MHz": 10.4}, "Ge": {"Vzz_1e21_V_per_m2": -8.03, "asymmetry": 0.0, "isotope": "73Ge", "quadrupole_coupling_size_MHz": 38.0, "highest_NQR_line_MHz": 6.34}}}, "structure": {"cell": {"a": 4.261, "c": 10.282}, "sites": [["La", "2g", 0, 0.5, 0.2533], ["Cu", "1a", 0, 0, 0], ["Cu", "2g", 0, 0.5, 0.6251], ["Ga", "1c", 0.5, 0.5, 0.5], ["Ga", "1d", 0, 0, 0.5], ["Ga", "2g", 0, 0.5, 0.86], ["Ge", "1b", 0.5, 0.5, 0]], "relaxed_in": "r²SCAN", "starting_structure": "a calculated one from the Alexandria database"}, "ground_state": {"method": "r²SCAN", "program": "dft", "energy_above_hull_meV_per_atom": 64, "magnetic_order": "none"}, "notes_on_the_results": {"notes": ["At Cu2, a coarser mesh of k-points changes the gradient by 12%.", "By Löwdin's projections, Cu1's d orbitals hold 9.71 electrons, and dxy + dx²−y² − (dxz + dyz)/2 − dz² is +0.01, with z along the axis of Vzz; Cu2's d orbitals hold 9.67 electrons, and dxy + dx²−y² − (dxz + dyz)/2 − dz² is 0.00, with z along the axis of Vzz. These counts move charge from anions to cations, so they compare only between sites with like neighbours, and to about 0.03 electron. A positive imbalance makes Vzz more positive, but uneven p orbitals, which aren't counted, often outweigh it.", "At La, Ga1, Ga2, Ga3 and Ge, a coarser mesh of k-points may change the gradient by up to a quarter, or by 0.04 × 10²¹ V/m² where it is small.", "Where the asymmetry is near 1, Vzz's sign and axis say little."]}, "run_times": {"this_property": ["r²SCAN single point with electric field gradients (10 atoms, 2,250 k-points): 47 s on 16 vCPUs (AMD EPYC).", "r²SCAN single point with electric field gradients (10 atoms, 968 k-points): 71 s on 4 vCPUs (AMD EPYC).", "r²SCAN single point (10 atoms, 486 k-points): 68 s on 4 vCPUs (AMD EPYC).", "Together these used 22 vCPU-minutes."]}}